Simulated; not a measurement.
{"formula": "NiMnF6", "space_group": "R-3", "property": "infrared spectrum", "method": {"name": "r²SCAN+U (U = 2.4 eV on Ni and 1.7 eV on Mn), from the harmonic vibrations at Γ and the Born charges, with those charges from Berry phases, and with the electronic permittivity in HSE06", "program": "dft", "known_error": "In our tests of r²SCAN on 200 measured infrared and Raman lines of 41 crystals, half of the frequencies were within 1.6% and nine in ten within 7%, soft ones worst, but no intensity was compared with a measurement; none of those tests was on a magnet."}, "notes": ["In our tests HSE06's electronic permittivity was 5% below the measured one in MnO, and 7 to 25% below PBEsol+U's in four oxides.", "By symmetry, the optical modes are 3Ag + 3Eg, seen in Raman spectra alone; and 4Au + 4Eu, seen in infrared spectra alone.", "The lines are at their harmonic, transverse frequencies. Stability away from Γ wasn't calculated. Intensities are areas, averaged over directions and for a mole of the formula as it's written. A relative one has the largest as 100, and is null where symmetry forbids the line. Brackets give the direction of the field that is absorbed. Only the main shares of the kinetic energy are given. A line with no motion named may still stretch bonds.", "The remaining notes are on the crystal's structure and ground state.", "In our tests on five chlorides and bromides, the gap in r²SCAN with a U was up to 1.5 eV too narrow. We have tested no fluoride, whose gap may be several eV too narrow.", "r²SCAN+U can choose the wrong magnetic order, or give one to a crystal that really has none."], "values": {"infrared_active_lines": 8, "strongest_line_cm-1": 591, "its_intensity_km_per_mol": 1475, "total_intensity_km_per_mol": 2812, "highest_polar_longitudinal_frequency_cm-1": 719, "lines": [{"frequency_cm-1": 144, "symmetry": "Eg", "relative_intensity": null, "raman_active": true, "kinetic_energy": "F 100%"}, {"frequency_cm-1": 209, "symmetry": "Eu (⊥ c)", "relative_intensity": 4, "raman_active": false, "kinetic_energy": "F 80%, Ni 19%"}, {"frequency_cm-1": 214, "symmetry": "Au (∥ c)", "relative_intensity": 7, "raman_active": false, "kinetic_energy": "F 55%, Ni 44%"}, {"frequency_cm-1": 220, "symmetry": "Ag", "relative_intensity": null, "raman_active": true, "kinetic_energy": "F 100%"}, {"frequency_cm-1": 255, "symmetry": "Eu (⊥ c)", "relative_intensity": 10, "raman_active": false, "kinetic_energy": "F 47%, Ni 39%"}, {"frequency_cm-1": 295, "symmetry": "Au (∥ c)", "relative_intensity": 4, "raman_active": false, "kinetic_energy": "F 84%"}, {"frequency_cm-1": 307, "symmetry": "Ag", "relative_intensity": null, "raman_active": true, "kinetic_energy": "F 100%"}, {"frequency_cm-1": 327, "symmetry": "Eg", "relative_intensity": null, "raman_active": true, "kinetic_energy": "F 100%"}, {"frequency_cm-1": 370, "symmetry": "Au (∥ c)", "relative_intensity": 2, "raman_active": false, "kinetic_energy": "F 51%, Ni 25%, Mn 24%"}, {"frequency_cm-1": 389, "symmetry": "Eu (⊥ c)", "relative_intensity": 9, "raman_active": false, "kinetic_energy": "F 59%, Mn 25%, Ni 16%"}, {"frequency_cm-1": 513, "symmetry": "Eg", "relative_intensity": null, "raman_active": true, "kinetic_energy": "F 100%", "motion": "stretches Mn–F"}, {"frequency_cm-1": 591, "symmetry": "Eu (⊥ c)", "relative_intensity": 100, "raman_active": false, "kinetic_energy": "F 63%, Mn 37%", "motion": "stretches Mn–F"}, {"frequency_cm-1": 596, "symmetry": "Au (∥ c)", "relative_intensity": 55, "raman_active": false, "kinetic_energy": "F 60%, Mn 40%", "motion": "stretches Mn–F"}, {"frequency_cm-1": 616, "symmetry": "Ag", "relative_intensity": null, "raman_active": true, "kinetic_energy": "F 100%", "motion": "stretches Mn–F"}]}, "structure": {"cell": {"a": 4.906, "c": 13.204}, "sites": [["Ni", "3a", 0, 0, 0], ["Mn", "3b", 0, 0, 0.5], ["F", "18f", 0.0184, 0.3796, 0.2461]], "relaxed_in": "r²SCAN+U (U = 2.4 eV on Ni and 1.7 eV on Mn)", "starting_structure": "a calculated one from the Materials Cloud three-dimensional crystals database, as copied in the data set Massive Atomic Diversity"}, "ground_state": {"method": "r²SCAN+U", "program": "dft", "energy_above_hull_meV_per_atom": 0, "magnetic_order": "ferromagnetic"}, "notes_on_the_results": {"notes": ["The Born charges, as means over directions and each element's atoms, are 2.50 for Ni, 3.92 for Mn and −1.07 for F."]}, "run_times": {"this_property": ["r²SCAN+U finite-difference Γ-point phonons with their ground state (8 atoms, 196 k-points, spin-polarised): 2.6 min on 16 vCPUs (AMD EPYC).", "r²SCAN+U single point with Berry-phase polarisation, 9 runs (8 atoms, 6×6×6 k-mesh, spin-polarised): 31 s to 1.7 min each on 4 vCPUs (AMD EPYC), summing to 12 min.", "HSE06 single point (8 atoms, 4×4×4 k-mesh, spin-polarised): 13 s on 16 vCPUs (AMD EPYC).", "HSE06 DFPT permittivity and Born charges with their ground state (8 atoms, 4×4×4 k-mesh, 4×4×4 k-mesh for the field's response in a reduced basis, 3×3×3 k-mesh for the exact exchange in that response, spin-polarised): 11 min on 16 vCPUs (AMD EPYC).", "Together these used 4.4 vCPU-hours."]}}